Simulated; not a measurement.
{"material": "Co(0001) on ZrSiO₄(101) (zircon structure)", "family": "metal films on oxides and halides", "design": {"metal": "Co(0001)", "substrate": "ZrSiO4(101)"}, "interface": "Co(0001) on ZrSiO₄(101) (zircon structure)", "metal_structure": "hcp", "model": "A clean film on a clean face, at 0 K. It is strained to a common cell with at least six of its atoms to a layer, and never to a smaller one or a multiple of that, even where the two lattices match, so it usually meets the face at many different sites. The work of adhesion is the work to part them, or twice the metal's surface energy if that is less. The contact angle follows from it by the Young–Dupré equation.", "method": "r²SCAN+rVV10 with PAW at 450 eV, in the DFT code. The learned potential PET-MAD searched for the face's reconstruction and the film's placing, and DFT relaxed the lowest that it found, with the ceramic's lower half held and the film's outer layers rigid. There is no dipole correction. Each material's crystal and surface energy, and an insulator's band edges, were calculated once beforehand, and aren't among this design's timed runs.", "check_against_measurements": {"summary": "The work of adhesion was compared with published wetting, mostly read at second hand (Harding 1970, Ogino 1973, Li 1992, Gladkikh 2015, and others). Nearly all is of liquid drops, whose works were divided by 0.78, the median ratio of the liquids' measured tensions to the calculated surface energies. On 46 pairs, changes were 0.73 J/m² off, against 0.84 for predicting none, but changes of substrate alone were no better than predicting none, and Fe, Co and Ni on silica came out about 1 J/m² too low. So the least change is supported only for a change of metal. A single contact angle, fitted to all pairs, does better, at 0.60. Pairs that reacted in the laboratory were left out, though some are allowed here, such as Ti on MgO. The angle was not scored, and the height and the barrier are unchecked. Three pairs that were found later, on Y₂O₃ and BaTiO₃, were missed by 0.4 to 0.6 J/m², and leave those figures nearly as they are. Only 16 of the listed crystals were compared, so the rest are unchecked, as are films of Sb, Bi and compounds.", "properties": {"work of adhesion": {"bar": "missed, with an error in a change of 0.73 J/m² where at most 0.45 was allowed, and 73% of signs right where 80% were needed", "least_change_taken_as_resolved": "0.8 J/m²"}}, "failed": {"a work of adhesion's change between two substrates": "an error in a change of 0.68 J/m², against a bar of 0.45 and 0.60 for predicting no change"}}, "warnings": ["The pair was screened for reactions by a potential with no spin, which can miss this metal's."], "work_of_adhesion_J_per_m2": 1.34, "work_to_part_J_per_m2": 1.34, "work_to_part_before_sides_relax_J_per_m2": 1.78, "work_to_part_by_PET_MAD_J_per_m2": 1.49, "given_back_as_sides_relax_J_per_m2": {"film": 0.25, "ceramic": 0.19}, "contact_angle_degrees": 118, "metal_surface_energy_J_per_m2": 2.55, "ceramic_surface_energy_mean_of_both_faces_J_per_m2": 1.92, "first_layer_above_highest_ceramic_atom_angstrom": 2.17, "first_layer_to_nearest_ceramic_atom": {"Co–Zr": {"least_angstrom": 2.51, "mean_angstrom": 3.06, "film_atoms": 11, "film_atoms_near_the_least": 2, "near_means_within_angstrom": 0.35}, "Co–O": {"least_angstrom": 2.07, "mean_angstrom": 2.64, "film_atoms": 11, "film_atoms_near_the_least": 4, "near_means_within_angstrom": 0.35}, "Co–Si": {"least_angstrom": 3.11, "mean_angstrom": 3.71, "film_atoms": 11, "film_atoms_near_the_least": 4, "near_means_within_angstrom": 0.35}}, "in_the_top_angstrom_of_a_cell_of_the_bare_face": "4 O, 1 Zr and 1 Si", "area_angstrom2": 58.9, "film_principal_strains": [0.0362, -0.0177], "angle_as_laid_between_film_shortest_in_plane_bond_and_face_shortest_repeat_degrees": 11.5, "k_mesh": [4, 3, 1], "electron_barrier_with_HSE06_edges_eV": 3.01, "ceramic_HSE06_gap_on_its_mesh_eV": 6.51, "barrier_range_over_the_middle_atoms_eV": 0.66, "barrier_definition": "The bulk's HSE06 conduction edge, lined up on the electrostatic potential at the slab's middle atoms, less the slab's r²SCAN+rVV10 Fermi level. The range is the span of those atoms' line-ups. That span is between single sites of a thin, relaxed slab, and isn't the mean's error. In 173 test designs the innermost atoms alone moved the mean by at most about 0.25 eV.", "bulk_HSE06_and_r2SCAN_edges_seconds_on_16_CPUs": 24, "structure_relaxed_by_PET_MAD": {"cell_angstrom": [[3.935, 5.308, 0.0], [-7.16, 5.308, 0.0], [0.0, 0.0, 26.197]], "elements": ["Zr", "Zr", "O", "O", "O", "O", "O", "O", "O", "O", "Si", "Si", "Si", "Si", "O", "O", "O", "O", "O", "O", "O", "O", "Zr", "Zr", "Zr", "Zr", "O", "O", "O", "O", "O", "O", "O", "O", "Si", "Si", "Si", "Si", "O", "O", "O", "O", "O", "O", "O", "O", "Zr", "Zr", "Co", "Co", "Co", "Co", "Co", "Co", "Co", "Co", "Co", "Co", "Co", "Co", "Co", "Co", "Co", "Co", "Co", "Co", "Co", "Co", "Co", "Co", "Co", "Co", "Co", "Co", "Co", "Co", "Co", "Co", "Co", "Co", "Co", "Co", "Co", "Co", "Co", "Co", "Co", "Co", "Co", "Co", "Co", "Co"], "positions_angstrom": [[0.808, 1.458, 5.588], [-0.805, 6.766, 5.588], [1.8, 3.21, 5.5], [-3.747, 3.21, 5.5], [3.356, 5.307, 5.5], [-2.192, 5.307, 5.5], [-2.428, 7.969, 5.89], [-0.815, 2.661, 5.89], [-4.786, 5.605, 6.271], [0.762, 5.605, 6.271], [2.102, 4.612, 6.243], [-3.446, 4.612, 6.243], [-0.754, 2.616, 7.475], [-2.367, 7.924, 7.475], [0.576, 1.629, 7.636], [-1.037, 6.937, 7.636], [2.226, 4.519, 7.909], [-3.321, 4.519, 7.909], [-3.644, 7.345, 8.271], [-2.031, 2.037, 8.271], [-0.572, 4.005, 8.271], [-2.185, 9.313, 8.271], [-5.064, 5.81, 8.592], [0.483, 5.81, 8.592], [-3.954, 9.102, 9.657], [-2.343, 3.788, 9.632], [-6.817, 5.586, 10.063], [-1.264, 5.568, 10.044], [-5.346, 7.552, 10.124], [0.185, 7.556, 9.999], [1.474, 5.089, 10.372], [-4.088, 5.124, 10.349], [-2.423, 7.955, 10.649], [-0.798, 2.674, 10.672], [0.492, 1.675, 10.88], [-1.103, 6.989, 10.8], [1.652, 4.983, 11.999], [-3.945, 4.984, 11.973], [-4.18, 9.344, 11.972], [-2.688, 3.955, 11.892], [0.484, 1.595, 12.509], [-0.98, 6.956, 12.4], [0.462, 4.257, 12.822], [-5.254, 4.459, 12.771], [-3.555, 6.27, 12.882], [1.784, 6.403, 12.778], [-2.668, 8.175, 12.787], [-1.158, 2.936, 12.78], [-2.414, 14.706, 14.742], [-2.982, 12.097, 14.679], [0.034, 15.136, 14.913], [-3.977, 16.736, 14.823], [-4.818, 14.329, 15.102], [-1.53, 17.095, 14.736], [-5.553, 18.586, 15.19], [-6.343, 16.276, 14.777], [-3.131, 19.005, 14.906], [-7.91, 18.162, 14.919], [-8.678, 15.499, 14.726], [-2.626, 16.095, 16.706], [-3.348, 13.679, 16.741], [-0.239, 16.68, 16.707], [-4.136, 18.035, 16.836], [-5.021, 15.801, 16.771], [-5.779, 13.165, 16.779], [-5.824, 20.115, 16.813], [-6.666, 17.538, 16.837], [-7.344, 15.15, 16.735], [-1.048, 14.209, 16.741], [-8.986, 17.063, 16.721], [-2.361, 14.71, 18.693], [-3.141, 12.297, 18.693], [0.014, 15.192, 18.693], [-3.956, 16.64, 18.693], [-4.736, 14.227, 18.693], [-1.581, 17.122, 18.693], [-5.552, 18.57, 18.693], [-6.331, 16.157, 18.693], [-3.176, 19.052, 18.693], [-7.927, 18.087, 18.693], [-8.706, 15.675, 18.693], [-2.633, 16.157, 20.697], [-3.413, 13.744, 20.697], [-0.258, 16.64, 20.697], [-4.228, 18.087, 20.697], [-5.008, 15.675, 20.697], [-5.788, 13.262, 20.697], [-5.823, 20.018, 20.697], [-6.603, 17.605, 20.697], [-7.383, 15.192, 20.697], [-1.038, 14.227, 20.697], [-8.978, 17.122, 20.697]]}, "structure_relaxed_by_DFT": {"cell_angstrom": [[3.935, 5.308, 0.0], [-7.16, 5.308, 0.0], [0.0, 0.0, 26.197]], "elements": ["Zr", "Zr", "O", "O", "O", "O", "O", "O", "O", "O", "Si", "Si", "Si", "Si", "O", "O", "O", "O", "O", "O", "O", "O", "Zr", "Zr", "Zr", "Zr", "O", "O", "O", "O", "O", "O", "O", "O", "Si", "Si", "Si", "Si", "O", "O", "O", "O", "O", "O", "O", "O", "Zr", "Zr", "Co", "Co", "Co", "Co", "Co", "Co", "Co", "Co", "Co", "Co", "Co", "Co", "Co", "Co", "Co", "Co", "Co", "Co", "Co", "Co", "Co", "Co", "Co", "Co", "Co", "Co", "Co", "Co", "Co", "Co", "Co", "Co", "Co", "Co", "Co", "Co", "Co", "Co", "Co", "Co", "Co", "Co", "Co", "Co"], "positions_angstrom": [[0.808, 1.458, 5.588], [-0.805, 6.766, 5.588], [1.8, 3.21, 5.5], [-3.747, 3.21, 5.5], [3.356, 5.307, 5.5], [-2.192, 5.307, 5.5], [-2.428, 7.969, 5.89], [-0.815, 2.661, 5.89], [-4.786, 5.605, 6.271], [0.762, 5.605, 6.271], [2.102, 4.612, 6.243], [-3.446, 4.612, 6.243], [-0.754, 2.616, 7.475], [-2.367, 7.924, 7.475], [0.576, 1.629, 7.636], [-1.037, 6.937, 7.636], [2.226, 4.519, 7.909], [-3.321, 4.519, 7.909], [-3.644, 7.345, 8.271], [-2.031, 2.037, 8.271], [-0.572, 4.005, 8.271], [-2.185, 9.313, 8.271], [-5.064, 5.81, 8.592], [0.483, 5.81, 8.592], [-3.95, 9.103, 9.663], [-2.341, 3.787, 9.642], [-6.816, 5.592, 10.025], [-1.267, 5.578, 10.018], [-5.352, 7.557, 10.066], [0.181, 7.554, 9.997], [1.484, 5.089, 10.367], [-4.089, 5.101, 10.337], [-2.43, 7.959, 10.641], [-0.81, 2.671, 10.641], [0.492, 1.685, 10.833], [-1.112, 6.991, 10.791], [1.648, 4.983, 12.002], [-3.941, 4.966, 11.964], [-4.18, 9.333, 11.988], [-2.649, 3.968, 11.895], [0.516, 1.606, 12.443], [-1.01, 6.932, 12.392], [0.433, 4.273, 12.796], [-5.223, 4.372, 12.755], [-3.626, 6.293, 12.83], [1.814, 6.391, 12.791], [-2.678, 8.127, 12.79], [-1.119, 2.898, 12.765], [-2.477, 14.682, 14.833], [-3.108, 12.231, 15.026], [-0.062, 15.19, 15.095], [-4.039, 16.696, 14.963], [-4.841, 14.328, 15.197], [-1.583, 17.142, 14.869], [-5.592, 18.636, 15.283], [-6.392, 16.243, 14.911], [-3.207, 19.034, 15.006], [-7.962, 18.082, 15.051], [-8.772, 15.551, 14.724], [-2.631, 16.064, 16.82], [-3.388, 13.694, 16.945], [-0.3, 16.626, 16.95], [-4.197, 18.003, 17.002], [-5.022, 15.689, 17.029], [-5.798, 13.156, 16.968], [-5.814, 20.066, 17.021], [-6.628, 17.517, 17.004], [-7.377, 15.138, 16.847], [-1.044, 14.16, 16.952], [-8.985, 17.042, 16.927], [-2.412, 14.729, 18.991], [-3.192, 12.316, 18.991], [-0.037, 15.212, 18.991], [-4.007, 16.659, 18.991], [-4.787, 14.246, 18.991], [-1.632, 17.142, 18.991], [-5.603, 18.589, 18.991], [-6.382, 16.177, 18.991], [-3.228, 19.072, 18.991], [-7.978, 18.107, 18.991], [-8.758, 15.694, 18.991], [-2.684, 16.177, 20.995], [-3.464, 13.764, 20.995], [-0.309, 16.659, 20.995], [-4.279, 18.107, 20.995], [-5.059, 15.694, 20.995], [-5.839, 13.282, 20.995], [-5.874, 20.037, 20.995], [-6.654, 17.624, 20.995], [-7.434, 15.212, 20.995], [-1.089, 14.247, 20.995], [-9.029, 17.142, 20.995]]}, "run_times": ["search of a film's placings with PET-MAD (92 atoms): 87 s on 16 vCPUs (AMD EPYC).", "r²SCAN+rVV10 relaxation of a slab, 5 runs (44 to 92 atoms): 57 to 1,025 s each on 16 vCPUs (AMD EPYC, Intel Xeon).", "r²SCAN+rVV10 levels of a slab (92 atoms): 126 s on 16 vCPUs (AMD EPYC)."]}